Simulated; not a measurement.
{"formula": "Hf4AgSi4", "space_group": "C2/m", "property": "optical response and colour of a metal", "method": {"name": "r²SCAN", "program": "dft", "known_error": "In our tests on 21 metals, its reflectance near 633 nm missed the measured one by 4 percentage points in the median, but by 19 to 28 in copper, TiN and AuAl₂, and in an earlier test by 38 in VN."}, "notes": ["The spectrum is that of independent particles, without local fields or spin–orbit coupling. The free electrons' damping isn't calculated, but taken as 0.1 eV. The transitions between bands are smeared by 0.1 eV, and their lifetimes, which would smooth peaks and dips, are left out.", "A reflectance is a flat surface's at normal incidence, and the colour is that of its mirror reflection in daylight. They and ε are means over polarisations. The film is free-standing and has that mean ε, and the sunlight is AM1.5G. The sphere is far smaller than the wavelength, and a value for a range is a mean over photon energy.", "The lowest plasmon is taken as the first energy at which ε₁ rises through zero with an ε₂ under 2, or under 5 if that zero is sharp. The strongest peak of energy loss can lie far higher. Over 8 eV ε₁ often grazes zero, so the plasmon can be many eV wide, and another zero could have counted. Its energy hasn't been tested against measurement."], "values": {"unscreened_plasma_energy_of_free_electrons_eV": 3.2, "least_unscreened_plasma_energy_over_polarisations_eV": 3.09, "polarisation_of_plasmon_and_onset": "none, as they are those of the mean ε", "lowest_plasmon_eV": 18.43, "interband_onset_eV": null, "reflectance_percent": {"450 nm": 46, "550 nm": 48, "633 nm": 50, "650 nm": 51}, "permittivity_at_633_nm": {"ε1": 3.5, "ε2": 19}, "interband_ε2": {"0.5 eV": 23, "0.75 eV": 29, "1 eV": 34, "1.25 eV": 32, "1.5 eV": 26, "2 eV": 18, "3 eV": 14, "5 eV": 12}, "colour_CIELAB": {"L*": 75, "a*": 0, "b*": 2, "C*": 2}, "sunlight_absorbed_by_an_opaque_piece_percent": 48, "daylight_through_a_10_nm_film_percent": 25, "width_of_hyperbolic_range_eV": 0.0, "absorption_of_a_small_sphere_in_water_um2_per_um3": {"400 to 700 nm": 13, "700 to 1350 nm": 4.6}, "mean_interband_ε2_from_800_to_2500_nm": 29}, "structure": {"cell": {"a": 9.741, "b": 3.823, "c": 8.809, "beta": 110.93}, "sites": [["Hf", "4i", 0.1061, 0, 0.3837], ["Hf", "4i", 0.2467, 0, 0.8369], ["Ag", "2a", 0, 0, 0], ["Si", "4i", 0.3822, 0, 0.3889], ["Si", "4i", 0.4565, 0, 0.16]], "relaxed_in": "r²SCAN", "starting_structure": "a guess, made by putting other elements into another crystal's structure, and relaxing or resizing it with learned potentials"}, "ground_state": {"method": "r²SCAN", "program": "dft", "energy_above_hull_meV_per_atom": 73, "magnetic_order": "none"}, "notes_on_the_results": {"notes": ["The free electrons' plasma energy is 3.20 eV (3.4 at 15° from a, 3.1 at 36° from c and 3.1 along b). The mean ε₁ first rises through zero at 0.53 eV, but with an ε₂ of 29 that is too damped to count as a plasmon. The lowest zero that is sharp, or has little loss, is the plasmon at 18.43 eV.", "Up to 8 eV, the mean ε₂ of the transitions between bands has a local peak of 34 at 1.0 eV. It is already over 1 at 0.3 eV, the lowest energy that is looked at, so no onset is given. A clear window, in which it stays under 1 just above the plasmon, is looked for only where the plasmon lies under 5 eV.", "At 633 nm, depending on the polarisation, the reflectance runs from 49 to 53%, a contrast of 4 points.", "The absorption of a small sphere of it in water has no strong, clear peak between 0.5 and 5 eV, but rises to 41 μm² per μm³ by 5 eV. The sphere's plasmon needs ε₁ near −3.5 and a small ε₂.", "From 3.96 eV to 5.74 eV, ε₁ is negative for one polarisation and positive for another. But to count as hyperbolic it has to be larger in size than ε₂ in both, and no such range is 0.05 eV wide. Within that stretch it comes nearest at 5.02 eV, where ε is −1.1 + 11i along c and 1.3 + 12i along b."]}, "run_times": {"this_property": ["r²SCAN single point with independent-particle optics (9 atoms, 400 k-points, 100-point k-mesh for the optics, 136 bands, k·p interpolation between the k-points): 1.8 min on 4 vCPUs (AMD EPYC)."]}}